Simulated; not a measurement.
{"formula": "NbRh", "space_group": "P2/m", "property": "surface energy and work function", "of": {"face": "(1 0 -1)", "terminations": ["half a plane of Rh, with Nb at 0.34 Å beneath it as cut", "half a plane of Rh, with Nb at 1.47 Å beneath it as cut"]}, "method": {"name": "r²SCAN on a slab", "program": "dft", "known_error": "In our r²SCAN tests, work functions were 0.2 eV too low on average and up to 0.7 (37 faces of 16 crystals), and five elements' mean surface energies within 21% of measurement; compounds' are untested."}, "notes": ["The surface stress is rough: in our test on one face of a metal, it went from 0.8 to 1.9 N/m with the mesh and the thickness.", "The cut leaves half of one plane on each side, and a face that ends in a whole plane can have very different values.", "The cut breaks 37.5 Nb–Rh (2.73 to 2.87 Å), 9.4 Rh–Rh (2.87 to 2.91 Å) and 4.7 Nb–Nb (2.91 Å) bonds per nm², for the two new faces together.", "The slab's two sides differ, so its energy and stress are their means, and any pair of numbers is in the order of the terminations.", "The slab is bare and stoichiometric. A learned potential (PET-OMat) chose its cut and starting positions, from which r²SCAN relaxed it, with its middle held. A reconstruction may have been missed, and no other thickness was tried.", "The remaining notes are on the crystal's structure and ground state.", "A real form can lie above another if it is made at high pressure or temperature. DFT can also misrank two forms, as r²SCAN puts rutile above anatase, and hcp Co above bcc."], "caution": "The crystal's structure or ground state is in some doubt; see the notes after the results.", "values": {"mean_surface_energy_J_per_m2": 2.49, "work_function_eV": [4.34, 4.5], "mean_tensile_surface_stress_averaged_over_directions_N_per_m": 1.9, "outer_atoms_move_out_from_slab_middle_A": [{"Rh": -0.08}, {"Rh": -0.24}]}, "structure": {"cell": {"a": 4.867, "b": 2.838, "c": 7.017, "beta": 104.02}, "sites": [["Nb", "1a", 0, 0, 0], ["Nb", "2m", 0.2553, 0, 0.6654], ["Rh", "1e", 0.5, 0.5, 0], ["Rh", "2n", 0.2558, 0.5, 0.3331]], "relaxed_in": "r²SCAN", "starting_structure": "a calculated one from the Materials Project", "slab": {"atoms": 48, "thickness_A": 17.7, "surface_cell": {"a": 2.84, "b": 15.02, "gamma": 90.0}}}, "ground_state": {"method": "r²SCAN", "program": "dft", "energy_above_hull_meV_per_atom": 18, "magnetic_order": "none"}, "notes_on_the_results": {"notes": ["Another cut of this face gives 2.49 J/m², as the mean of its two sides.", "Another cut of this face gives 2.45 J/m².", "The remaining notes are on the crystal's structure and ground state.", "Another structure of this formula, a measured one (COD 2310202) in space group P4/mmm, lies 18 meV per atom below the crystal."]}, "run_times": {"this_property": ["The learned potential PET-OMat, first guess at the structure, which DFT may not use (6 atoms): 10 s on 4 vCPUs (Intel Xeon).", "The learned potential PET-OMat, screening and relaxations of candidate slabs, 3 runs (at most 112 atoms): from 41 s (1 face) to 2.3 min (14 faces) on 16 vCPUs (AMD EPYC), summing to 3.7 min.", "r²SCAN relaxation in a fixed cell, 6 runs (cell with vacuum): from 14 s (12 atoms, 104 k-points, 6 steps) to 3.3 min (48 atoms, 39 k-points, 6 steps) on 16 vCPUs (AMD EPYC), summing to 7.8 min.", "r²SCAN single point, 11 runs: from 17 s (6 atoms, 2,400 k-points) to 2.5 min (48 atoms, 80 k-points, cell with vacuum) on 16 vCPUs, summing to 9.8 min.", "Together these used 5.7 vCPU-hours.", "These runs were for 6 cuts of its faces together."]}}